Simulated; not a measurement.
{"formula": "AlN", "space_group": "P6_3mc", "property": "the optical frequencies, with the atoms that move in each", "method": {"name": "lattice dynamics at Γ, starting from the crystal as relaxed in r²SCAN-L", "program": "VASP 6.6.1", "run_in": "r²SCAN-L", "as_run": ["VASP calculated the vibrations at Γ from displacements in r²SCAN-L, for the relaxed crystal."], "in_general": "The harmonic frequencies at the zone centre of the primitive cell are calculated in the ground state's own method and magnetic order, for a metal or an insulator. They leave out the longitudinal shift, anharmonicity and the rest of the zone, so they can't show that a crystal is stable. Against 15 or more crystals' measurements, r²SCAN's and HSE06's highest frequency was typically 2 or 3% off, more if soft. Our DFT code gives the force constants, or VASP the forces on displaced atoms, from which our own scripts take them. The scripts impose the crystal's symmetry and the acoustic sum rule, and find the modes."}, "notes": ["VASP calculated the vibrations at Γ from displacements in r²SCAN-L, for the relaxed crystal."], "values": {"lowest_optical_vibration_at_Γ_in_cm⁻¹": 243, "highest_vibration_at_Γ_without_the_longitudinal_shift_in_cm⁻¹": 732}, "structure": {"cell": {"a": 3.102, "c": 4.983}, "sites": [["Al", "2b", "1/3", "2/3", 0], ["N", "2b", "1/3", "2/3", 0.3809]], "relaxed_in": "r²SCAN-L", "starting_structure": "a measured one from the Crystallography Open Database"}, "notes_on_the_results": {"notes": ["Optical vibrations at Γ in cm⁻¹, each with the element that has the largest share of its kinetic energy: 243 (×2, 71% Al), 557 (100% Al), 629 (66% N), 663 (×2, 71% N), 676 (×2, 66% N), 732 (100% N). In a polar crystal these are the transverse frequencies.", "Each element's frequency in cm⁻¹, if one of its atoms moved in every primitive cell, all in step, with the other atoms held, as a root mean square over sites and directions: Al 427 and N 585. That leaves out the forces between an atom and its own copies, the nearest 3.1 Å away, so an atom that moved alone could be far faster. The root mean square of all the frequencies at Γ, with the three acoustic ones as zero, is 512 cm⁻¹."]}, "run_times": {"this_calculation": ["VASP, r²SCAN-L forces in one displaced cell for Γ phonons, 4 runs (4 atoms, 320 k-points): 36 to 43 s each on 16 vCPUs (AMD EPYC), summing to 2.7 min."]}}